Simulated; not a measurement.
{"formula": "BeZnGe2As4", "space_group": "I-42m", "property": "infrared spectrum", "method": {"name": "r²SCAN, from the harmonic vibrations at Γ and the Born charges", "program": "dft", "known_error": "In our tests of r²SCAN on 200 measured infrared and Raman lines of 41 crystals, half of the frequencies were within 1.6% and nine in ten within 7%, soft ones worst, but no intensity was compared with a measurement."}, "notes": ["By symmetry, the optical modes are 2A1 + 2B1, seen in Raman spectra alone; 4B2 + 6E, seen in both Raman and infrared spectra; and A2, seen in neither.", "Only a few kinds of bond are examined in naming a mode's motion, so it may also stretch others.", "The lines are at their harmonic, transverse frequencies. Stability away from Γ wasn't calculated. Intensities are areas, averaged over directions and for a mole of the formula as it's written. A relative one has the largest as 100, and is null where symmetry forbids the line. Brackets give the direction of the field that is absorbed. Only the main shares of the kinetic energy are given."], "caution": "Some of these results are doubtful; see the notes after them.", "values": {"infrared_active_lines": 10, "strongest_line_cm-1": null}, "structure": {"cell": {"a": 5.536, "c": 10.987}, "sites": [["Be", "2a", 0, 0, 0], ["Zn", "2b", 0, 0, 0.5], ["Ge", "4d", 0, 0.5, 0.25], ["As", "8i", 0.2367, 0.2367, 0.1157]], "relaxed_in": "r²SCAN", "starting_structure": "a calculated one from the Alexandria database"}, "ground_state": {"method": "r²SCAN", "program": "dft", "energy_above_hull_meV_per_atom": 15, "magnetic_order": "none"}, "notes_on_the_results": {"notes": ["In r²SCAN the gap is only 0.09 eV, under our limit of 0.1 eV, below which the response to a field may not be converged. So the spectrum's numbers are only as calculated, and none but the number of lines counts as a value.", "The Born charges, as means over directions and each element's atoms, are 0.94 for Be, 1.48 for Zn, 1.92 for Ge and −1.57 for As.", "The remaining notes are on the crystal's structure and ground state.", "In r²SCAN, a gap as narrow as this crystal's is often half the real one, or less."]}, "run_times": {"this_property": ["r²SCAN DFPT Γ-point phonons, permittivity and Born charges with their ground state (8 atoms, 245 k-points, further k-points of its own for the field's response): 76 s on 16 vCPUs (AMD EPYC)."]}}